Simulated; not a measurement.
{"step": "Ru(PhEt)(chd)* → Ru(cyclo[CH2CHCHCHCHCH])(PhEt)* + H*", "covered_by": "PhEt*, 2 in the cell, or 1.2 a nm²", "abbreviations": {"PhEt": "ethylbenzene, C8H10", "chd": "1,3-cyclohexadiene, C6H8"}, "face": "Ru(10-15)", "about": "Part of a network of reactions for the thermal atomic layer deposition of Ru on itself. The slab was cut from the crystal at rev-vdW-DF2's lattice (a = 2.711, c = 4.276 Å), and is 7.2 Å thick, with its lowest 50% of atoms held. It has narrow (0001) terraces, between steps of both close-packed sorts. In rev-vdW-DF2's tests of this slab with Cl, CO and an adatom, a finer k-mesh than the energies' moved an energy of adsorption by up to 0.01 eV (0.6%), a wider cell (where the site was the same) by 0.01 eV (0.6%), and more held layers by 0.13 eV (7.0%), where the percentages are of those energies' mean size.", "method": "Plane-wave PAW DFT in our DFT code. rev-vdW-DF2 made the structures and vibrations, from starts that learned potentials proposed, and r²SCAN+rVV10, optB88-vdW and RPBE are single points on those structures. optB88-vdW is close kin to rev-vdW-DF2, so their agreement shows little. RPBE has no dispersion, so it binds large fragments too weakly, to the slab and to each other. A star marks what is adsorbed. Energies are electronic, with no zero-point energy unless they say so. PET-MAD ran with D3 dispersion. The slab is Ru100, with its lowest 50 atoms held, in a cell of 1.69 nm² by 25 Å, with a dipole correction. Its k-mesh is 2×2 shifted for structures and 2×2 shifted for energies, which are extrapolated from a Gaussian smearing of 0.2 eV. Each energy had a search for lower electronic states. rev-vdW-DF2's also tested for a magnet, and the other methods have spin only where it found one. In a bond or a structure the slab's atoms are marked (s) and the layer's (l), and z is from the slab's highest atom under the layer alone. Atoms count as bonded within 1.22 times the sum of their covalent radii plus 0.1 Å, and hollows of different stacking aren't told apart. Wavenumbers are with the slab held still, so by the reduced mass the stretch of a bond to one of its atoms is too low, by up to about half where that atom is much the lighter. The layer is held still too, so the stretch of a heavy atom's bond to one of its light atoms can be several times too low. The layer's copies are spectators, and whatever the equation names is added to them. Every structure has that same count, which stay whole on the slab but are arranged anew, and its energy is taken against the layer alone, as its own search arranged it, which needn't be the lowest way. What is added can squeeze the spectators into the rest of a small cell, which can cost more than on a wide face at this coverage. Only a metal atom that is added, bare or in a complex, may bond to spectators, and not if one of its ligands is their like. Any other bond to one counts as another species, and so as another step. Whether such a layer would form, or last at a process's temperature, isn't tested here. Each reactant and product is at its lowest found, in a cell of its own with the whole layer. But Ru(PhEt)(chd)* was sought by landing the free molecule, so a lower form may lie behind a barrier. A path may pass through such a form, and the values still count from the given one.", "the_layer_alone_in_rev-vdW-DF2": {"copies_by_their_bonds": {"C to 1 Ru (×5)": 2}}, "search": "The learned potential PET-MAD began 18 scans and 40 guesses with the bonds half made, tried tops in 64 further arrangements of the spectators, and refined the lowest. A further search put DFT's top on the clean face among the spectators. DFT tried only the lowest few paths, and a lower one may exist. Moves between sites, of the spectators too, are taken to be faster than the step.", "known_errors": ["Against 15 barriers of small molecules on Ru, Rh, Ir and NiAl, derived from measurements (three are those of functionals that match molecular beams, one of them RPBE), the mean absolute error was 0.41 eV (46% of the mean size) in rev-vdW-DF2, 0.50 (55%) in r²SCAN+rVV10, 0.35 (39%) in optB88-vdW and 0.16 (18%) in RPBE. On average rev-vdW-DF2 put the 7 from the gas 0.56 eV (77%) too low, the 5 splittings on the surface 0.29 eV (31%) too low and the 3 recombinations 0.28 eV (22%) too high. In rev-vdW-DF2, 29 differences between them of over 0.2 eV (0.87 on average) were 58% off, and 86% had the right sign. So rev-vdW-DF2 missed our pass mark (0.2 eV and 25%, with differences under 50% off and 85% right in sign). RPBE met it. Trends between faces are barely tested. No measured case had a halogen, a precursor or a large ligand, or was on Mo or a silicide.", "In all 26 whole reactions that were checked against tabulated enthalpies (of metal halides, carbonyls and RuO₄), all four methods put the way from the gaseous precursor to the film too far uphill, by a mean 1.6 to 1.9 eV a molecule (47% to 57% of the mean size). Their spread doesn't show this error, and how it's shared among the steps is unknown.", "That check is of clean faces. Among spectators only two values were checked, water's binding among O on Ru and CO's barrier to burning among O on Rh (with 0.44 of a layer, against the measured 0.5), and the mean absolute error was 0.18 eV (20% of the mean size) in rev-vdW-DF2, 0.33 (37%) in r²SCAN+rVV10, 0.18 (21%) in optB88-vdW and 0.27 (30%) in RPBE. These are too few for a pass.", "A lower arrangement may exist. A fragment that is no step's reactant has seldom had such a start.", "Of 161 random states and tops on covered faces, a search twice as long from another seed found one lower by over 0.1 eV for 29 (18%), by 1.12 eV at most, and only a higher one for 25. It found one for 1 of the 2 that had none.", "In 14 random cases with no spin in the narrower cells, VASP's r²SCAN+rVV10 gave the saddles' heights over their two ends within 0.008 eV of this program's on average (1.0% of their mean size), and 0.04 eV at worst."], "outcome": "The top is a saddle that was converged on DFT's forces, with a negative curvature along its mode. DFT relaxations from its two sides gave the structures before and after it. Those could stop at 0.05 eV/Å, so either may be a shelf and no true minimum.", "top_above_the_reactants_eV": {"covered": {"rev-vdW-DF2": 0.38, "r²SCAN+rVV10": 0.37, "optB88-vdW": 0.49, "RPBE": 0.61, "range": "0.24 eV, 52% of their mean size (0.12 eV without RPBE)"}}, "top_above_the_free_molecule_eV": {"covered": {"rev-vdW-DF2": -4.94, "r²SCAN+rVV10": -5.49, "optB88-vdW": -4.73, "RPBE": -0.96, "range": "4.53 eV, 112% of their mean size (0.76 eV without RPBE)", "signs": "agree"}, "clean": {"rev-vdW-DF2": -5.25, "r²SCAN+rVV10": -5.9, "optB88-vdW": -5.06, "RPBE": -1.99}}, "entrance": "PET-MAD pressed the molecule through the layer onto the slab and lifted it off in several ways, and DFT relaxed only the highest point of the lowest one or two, with the height of its centre held and springs that keep its bonds from stretching far, which can raise it. A point whose layer then moved by over 0.8 Å is passed over, so the easiest way in may be lower. It lay 4.9 Å from the slab, and at -0.33 eV against the free molecule in rev-vdW-DF2. So no clear barrier over the gas was seen, but the potential may hide one further in. The layer moved by up to 0.5 Å in that relaxation, so a point further in may lie higher.", "rates": {"about": "By transition-state theory, at kT/h over the highest in free energy of the top and the two sides, with no tunnelling, diffusion or count of equivalent paths. Where two fragments meet, a constant is per site, and is to be multiplied by both coverages. The adsorbate's atoms vibrate harmonically on a rigid slab, with imaginary modes and those under 50 cm⁻¹ raised to that, which understates the entropy of what is loosely bound. They leave out the layer's own vibrations and the entropy of its arrangements. The products apart have no energy here, so no rise to them is counted.", "°C": [200, 300, 400], "forward": {"rev-vdW-DF2_zero_point_change_to_the_top_eV": -0.16, "rev-vdW-DF2_prefactor_over_the_top_at_300_°C_per_s": "5.8e+12", "log10_rate_constant_per_s": {"rev-vdW-DF2": [10.3, 10.8, 11.2], "r²SCAN+rVV10": [10.4, 10.9, 11.3], "optB88-vdW": [9.2, 9.9, 10.4], "RPBE": [7.9, 8.8, 9.4], "range": [2.5, 2.1, 1.9], "range_without_RPBE": [1.2, 1.0, 0.9]}}, "from_the_gas": {"about": "Of an ideal gas that is trapped at every collision, and then either leaves or takes this step, on 15 sites a nm². It assumes a free way to where the path begins, which may be a ready hole in the layer, so the real chance may be orders of magnitude lower.", "collisions_per_site_and_s_at_10_Pa": [4800.0, 4300.0, 4000.0], "log10_chance_per_collision_if_the_way_in_is_free": {"rev-vdW-DF2": [0.0, 0.0, 0.0], "r²SCAN+rVV10": [0.0, 0.0, 0.0], "optB88-vdW": [0.0, 0.0, 0.0], "RPBE": [0.0, 0.0, 0.0], "range": [0.0, 0.0, 0.0], "range_without_RPBE": [0.0, 0.0, 0.0]}}}, "in_rev-vdW-DF2": {"apart": {"Ru(PhEt)(chd)*": "Ru to 5 Ru; C to 1 Ru (×9)"}, "along_the_path": {"before": {"eV_against_the_top_on_the_structures_mesh": -0.37, "parting_C29–H30_Å": 1.1, "bonded": "Ru to 5 Ru; C to 1 Ru (×9)"}, "top": {"eV_against_the_top_on_the_structures_mesh": 0.0, "parting_C29–H30_Å": 1.56, "bonded": "Ru to 5 Ru; C to 1 Ru (×10); H to 1 Ru"}, "after": {"eV_against_the_top_on_the_structures_mesh": -0.43, "parting_C29–H30_Å": 2.45, "bonded": "Ru to 5 Ru; C to 1 Ru (×10); H to 2 Ru"}}, "at_the_top": {"bonds_to_the_slab_Å": {"Ru1–Ru(s)": [2.47, 2.59, 2.64, 2.67, 2.67], "C9–Ru(s)": [2.17], "C10–Ru(s)": [2.28], "C12–Ru(s)": [2.19], "C14–Ru(s)": [2.27], "C16–Ru(s)": [2.16], "C18–Ru(s)": [2.28], "C20–Ru(s)": [2.26], "C22–Ru(s)": [2.27], "C29–Ru(s)": [2.3], "H30–Ru(s)": [1.72], "C32–Ru(s)": [2.17]}, "own_bonds_Å": {"C2–C6": 1.52, "C6–C9": 1.51, "C9–C10": 1.43, "C10–C12": 1.46, "C12–C14": 1.42, "C14–C16": 1.48, "Ru1–H17": 1.96, "C16–H17": 1.14, "C9–C18": 1.43, "C16–C18": 1.48, "C20–C22": 1.42, "Ru1–C24": 2.15, "C22–C24": 1.46, "C24–C26": 1.53, "C26–C29": 1.54, "C20–C32": 1.47, "C29–C32": 1.45}, "bader_charge_e": -0.91, "bader_charges_e": {"Ru1": 0.16, "C2": 0.02, "C6": 0.05, "C9": -0.08, "C10": -0.1, "C12": -0.12, "C14": -0.1, "C16": -0.14, "C18": -0.13, "C20": -0.11, "C22": -0.11, "C24": -0.14, "C26": 0.05, "C29": -0.08, "C32": -0.11}, "work_function_eV": {"the_layer_alone": 3.91, "with_it": 3.45}, "wavenumbers_cm-1": "908i 83 87 91 105 114 127 132 153 165 176 188 194 237 263 287 293 312 317 326 388 397 416 460 489 509 513 530 542 546 588 603 705 720 755 764 772 790 797 821 825 833 856 878 886 902 925 936 946 954 960 1030 1043 1047 1055 1075 1091 1103 1128 1133 1147 1193 1214 1229 1238 1250 1290 1292 1318 1340 1355 1359 1362 1371 1393 1404 1413 1427 1433 1439 1448 1707 2473 2686 2866 2885 2908 2922 2949 2969 2989 3003 3011 3013 3033 3045 3060 3085 3101", "to_the_nearest_spectators_Å": ["H28–H(l) 1.77", "H33–H(l) 2.02"], "structure_Å": "Ru1 0.00 0.00 0.63; C2 -3.74 -5.98 3.02; H3 -3.43 -6.96 3.40; H4 -4.45 -5.56 3.75; H5 -4.27 -6.13 2.07; C6 -2.54 -5.07 2.83; H7 -2.03 -4.91 3.80; H8 -1.77 -5.59 2.20; C9 -2.83 -3.72 2.21; C10 -4.14 -3.14 2.14; H11 -4.99 -3.76 2.42; C12 -4.31 -1.70 2.17; H13 -5.19 -1.29 2.68; C14 -3.20 -0.86 1.90; H15 -3.18 0.17 2.27; C16 -1.90 -1.44 1.52; H17 -1.04 -0.90 2.04; C18 -1.77 -2.91 1.70; H19 -0.74 -3.30 1.76; C20 1.91 3.07 1.84; H21 2.94 3.42 1.88; C22 1.67 1.69 2.11; H23 2.54 1.07 2.34; C24 0.35 1.15 2.42; H25 0.36 0.42 3.25; C26 -0.77 2.19 2.60; H27 -0.93 2.34 3.69; H28 -1.72 1.78 2.22; C29 -0.52 3.61 2.04; H30 -1.24 3.49 0.67; H31 -1.22 4.33 2.49; C32 0.85 4.07 1.94; H33 1.12 5.05 2.35; Ru(s) -0.68 1.01 -1.52; Ru(s) 0.65 -1.46 -1.51; Ru(s) -1.95 -1.25 -0.62; Ru(s) 1.40 2.05 -0.11; Ru(s) 2.54 -0.32 -0.15; Ru(s) -3.23 -3.56 0.09; Ru(s) -4.52 -1.08 0.07; Ru(s) 0.05 4.36 -0.05; H(l) -3.11 2.69 1.61; H(l) 0.36 6.91 2.15"}}, "doubts": ["Some of these results are doubtful; see the notes after them."], "notes_on_the_results": {"doubts": ["Ru(PhEt)(chd)* has a ring that lies on the surface, and holds its Ru by only one carbon, so it's well on the way to splitting.", "Ru(PhEt)(chd)* on the clean face is 0.23 eV higher in rev-vdW-DF2 in the lowest pose found with no bond past the usual limit.", "Ru(PhEt)(chd)* on the clean face has a ring that lies on the slab, and holds its Ru by only one carbon, so it's well on the way to splitting.", "In rev-vdW-DF2 1 of 3 starts of Ru(PhEt)(chd)* on the clean face didn't stay as they were. The lowest of those became Ru(PhEt)* + chd*, 0.43 eV above the given state, which may be short-lived."]}, "run_times": ["a search for a fragment's layers with the learned potential PET-MAD (190 atoms): 4,506 s on 16 vCPUs (AMD EPYC).", "anneals by molecular dynamics, and relaxations with a learned potential, and not DFT (136 atoms): 120 s on one shared H100.", "relaxations with a learned potential, and not DFT (136 atoms): 1 s on one shared H100.", "rev-vdW-DF2 relaxation of a slab in our DFT code, 4 runs (136 atoms): 433 to 1,230 s each on 16 vCPUs (AMD EPYC).", "rev-vdW-DF2 single point on a slab in our DFT code, with a search for lower electronic states, 4 runs (136 to 169 atoms): 95 to 788 s each on 16 vCPUs (AMD EPYC, Intel Xeon).", "a search for a fragment's poses with the learned potential PET-MAD (133 atoms): 1,886 s on 16 vCPUs (AMD EPYC).", "a search for a step's saddles with the learned potential PET-MAD, 3 runs (133 to 169 atoms): 580 to 2,684 s each on 16 vCPUs (AMD EPYC, Intel Xeon).", "a search for a fragment's poses among spectators with the learned potential PET-MAD (169 atoms): 3,381 s on 16 vCPUs (Intel Xeon).", "rev-vdW-DF2 search for a saddle and its ends in our DFT code, with the learned potential PET-MAD choosing the steps, 3 runs (169 atoms): 1,857 to 5,490 s each on 16 vCPUs (Intel Xeon).", "r²SCAN+rVV10 single point on a slab in our DFT code, with a search for lower electronic states, 2 runs (136 to 169 atoms): 467 to 1,092 s each on 16 vCPUs (Intel Xeon).", "optB88-vdW single point on a slab in our DFT code, with a search for lower electronic states, 2 runs (136 to 169 atoms): 86 to 201 s each on 16 vCPUs (AMD EPYC, Intel Xeon).", "RPBE single point on a slab in our DFT code, with a search for lower electronic states, 2 runs (136 to 169 atoms): 167 to 168 s each on 16 vCPUs (Intel Xeon).", "rev-vdW-DF2 force constants of an adsorbate by finite differences in our DFT code, 6 runs (169 atoms): 1,154 to 5,001 s each on 16 vCPUs (AMD EPYC, Intel Xeon)."]}